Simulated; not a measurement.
{"material": "amorphous SiO₂/largely crystalline HfO₂ with an oxide layer of 75% Ta and 25% Dy", "family": "dipole layers between amorphous silica and largely crystalline hafnia", "design": {"dopant": "Dy", "codopant": "Ta", "share": 75}, "added_cations_1e14_per_cm2": {"Dy": 1.81, "Ta": 5.44}, "method": "Learned potentials made this structure. NEP89 quenched the two films, and PET-MAD relaxed them, and then, with every mass set to 25 u, melted the middle of the stack at 5000 K, held it at 3200 K for 4.5 ps, cooled it to 1400 K in 9 ps and then to 100 K, and relaxed it. r²SCAN in our DFT code at 500 eV (PAW, Γ point, dipole correction) then relaxed it for up to 12 steps, towards 0.12 eV/Å. Atoms tagged 0 stayed where the potentials put them, and those tagged 2 moved as one body. The undoped stacks' and crystalline oxides' values were calculated beforehand in our DFT code, with the same PAW files. A threshold shift is the vacuum step of a blank, which is the same stack with a layer of HfO₂, less this stack's. The learned potential is poor for open 4f shells, so it melted Y in place of Dy, and only the DFT relaxation tells the two apart. There Dy is trivalent, with its 4f electrons held in the core, so their levels are left out of the gap.", "check_against_measurements": "This method missed its check: for six elements, differences between mean shifts were 0.32 V off, where 0.25 was allowed and predicting no change gives 0.44. That supports a large change's direction, and not its size. The other quantities are unchecked. Measured with Dy alone, in other stacks: about −0.25 V from a 1 nm cap, of which an unknown share reached the interface (Van Elshocht et al., Journal of Vacuum Science and Technology B 27, 209, 2009).", "limits": "There is no silicon channel, gate metal or fixed charge, and the layer was put at the interface by hand. The potentials have no explicit long-range electrostatics. PET-MAD's energies favour large dipoles more than r²SCAN's do, so it probably exaggerates differences between layers. The slab's free faces can set its gap. The melt's height is fixed by an assumed volume for each oxide, which the added thickness mostly repeats.", "note": "This is one small glass. Its step scatters from glass to glass by 0.6 to 1.2 V, depending on the layer, so only the mean of many is a prediction. A state's shares are as our DFT code divides it among the atoms, and another division would give other shares.", "caution": "Some of these results are doubtful; see the notes after them.", "zero_of_the_shifts": "The blank only adds HfO₂ to HfO₂, which should shift nothing, yet its vacuum step lies 0.26 ± 0.05 V from that of the stack with no layer, for an unknown cause. So the zero of these shifts is unsure by about that much, and those from the blank were mostly more negative than the measured ones. This layer's mean shift is negative from the blank and positive from the stack with no layer, so the calculation doesn't show which way it moves a threshold.", "threshold_shift_of_all_cells_V": {"mean": -0.129, "standard_error": 0.079, "cells": 127, "mean_from_the_stack_with_no_layer": 0.136}, "r2SCAN": {"vacuum_step_hafnia_less_silica_eV": -1.679, "slab_gap_eV": 4.09, "highest_filled_state_shares": {"O": 0.95, "Si": 0.0, "Hf": 0.01, "Ta": 0.03, "Dy": 0.0}, "lowest_empty_state_shares": {"O": 0.35, "Si": 0.0, "Hf": 0.13, "Ta": 0.52, "Dy": 0.01}, "threshold_shift_V": 0.039, "largest_force_left_eV_per_angstrom": 0.352, "dopants": {"Dy": {"effective_coordination_number": 5.4, "oxygen_bond_angstrom": 2.265, "share_of_its_oxygens_on_Si": 0.0, "share_of_its_oxygens_on_Hf": 0.55}, "Ta": {"effective_coordination_number": 4.75, "oxygen_bond_angstrom": 1.932, "share_of_its_oxygens_on_Si": 0.08, "share_of_its_oxygens_on_Hf": 0.58}}, "Si_O_Si_bridges": 47, "oxygens_on_one_Si": 2, "O_O_bonds": 0}, "HSE06_on_that_structure": {"vacuum_step_hafnia_less_silica_eV": -1.787, "slab_gap_eV": 5.202}, "structure_from_the_learned_potentials": {"cell_angstrom": [10.5, 10.5, 30.0], "elements": "O O Si O Si O Si O O O O Si O Si O O Si O O O O O O Si O O O O Si O O O Si Si Si O O Si O O Si O Si O O Si Si O O Si O Si Si O Si Si O O O O O O O O O O O Si O O Si Si O O Hf Hf O O O Hf Hf O O O O Hf Hf O Hf O Hf Hf O O O O O O O Hf Hf O O O O O O O O O Hf Hf O O O Hf Hf O O Hf O Hf O O O O Hf O Hf Hf O Hf Hf O O O O O Hf O Hf O O O O Ta O O Ta Ta Dy O O O O Ta O Ta O O Ta O O O O O O O Dy O", "tags": "00001100111011010101000000110000100001011011001110101111010001100100101011122122111212212221211121221111211112211212122221222111222112221212122111111111111111111111111111", "positions_angstrom": [[2.664, 7.051, 7.637], [5.564, 3.476, 8.108], [6.219, 0.589, 7.138], [2.446, 10.055, 9.048], [4.411, 4.066, 11.971], [6.468, 10.194, 10.221], [6.163, 3.412, 6.608], [1.375, 8.033, 5.604], [7.209, 8.792, 18.893], [6.809, 6.562, 10.245], [0.37, 7.721, 12.212], [8.824, 4.387, 7.426], [4.981, 5.616, 12.01], [6.633, 2.056, 12.421], [7.292, 1.156, 8.25], [0.783, 5.363, 11.194], [5.41, 6.345, 6.114], [4.212, 7.085, 9.994], [6.736, 7.254, 5.805], [0.245, 9.733, 10.45], [0.376, 8.959, 7.855], [8.032, 5.595, 8.105], [9.531, 3.603, 8.666], [0.558, 3.048, 8.688], [3.46, 4.846, 8.686], [6.916, 9.828, 6.404], [5.414, 3.079, 12.861], [6.827, 2.217, 10.806], [0.179, 8.973, 6.257], [4.008, 6.889, 5.42], [3.392, 2.081, 8.708], [5.607, 4.732, 5.79], [1.245, 3.873, 11.62], [7.649, 8.38, 6.596], [3.836, 6.4, 8.564], [9.908, 4.815, 6.285], [5.872, 1.86, 6.141], [9.522, 10.343, 11.279], [5.21, 6.528, 7.713], [1.41, 7.599, 9.847], [9.669, 2.091, 13.313], [7.77, 8.082, 8.206], [5.44, 6.885, 11.064], [9.396, 6.876, 10.05], [9.162, 8.438, 5.958], [3.307, 0.58, 8.086], [8.015, 6.801, 9.19], [10.016, 0.699, 12.553], [0.192, 3.231, 12.711], [0.934, 4.253, 6.18], [2.782, 3.94, 12.233], [4.21, 3.451, 8.972], [7.337, 1.025, 9.833], [6.344, 0.435, 12.692], [1.148, 9.102, 9.268], [6.69, 9.625, 11.729], [0.987, 2.714, 5.558], [4.6, 3.473, 10.503], [1.383, 4.032, 7.709], [1.86, 5.415, 5.546], [4.829, 0.07, 7.834], [1.135, 3.015, 10.212], [8.888, 0.865, 10.206], [2.594, 0.757, 6.631], [7.766, 3.491, 6.626], [8.065, 2.439, 13.151], [0.278, 0.039, 5.75], [2.464, 6.873, 6.017], [5.79, 8.27, 11.905], [0.528, 1.597, 7.94], [0.336, 6.872, 10.838], [1.073, 1.298, 6.41], [7.489, 5.749, 18.636], [4.666, 1.605, 19.109], [8.654, 5.253, 20.468], [2.46, 8.708, 24.159], [0.99, 8.711, 22.766], [0.099, 6.312, 14.497], [8.961, 8.719, 22.558], [2.462, 1.706, 24.159], [8.703, 8.806, 20.445], [7.533, 10.439, 20.758], [4.692, 3.304, 17.231], [1.315, 10.459, 24.58], [10.039, 3.42, 20.936], [2.462, 5.204, 24.157], [10.378, 3.457, 23.044], [8.963, 4.709, 15.644], [7.715, 5.209, 24.143], [3.76, 6.956, 24.529], [5.124, 6.958, 23.053], [3.301, 1.752, 20.54], [3.758, 10.457, 24.534], [7.507, 3.579, 20.353], [9.811, 8.835, 18.604], [2.341, 6.827, 20.668], [8.961, 1.708, 22.561], [9.73, 1.954, 18.888], [0.993, 5.206, 22.76], [5.122, 10.458, 23.056], [3.505, 5.141, 20.437], [4.907, 5.383, 18.89], [10.387, 0.445, 17.113], [4.844, 10.355, 20.874], [3.707, 8.712, 22.573], [2.165, 4.677, 15.638], [7.547, 7.023, 20.802], [4.826, 3.478, 20.821], [7.106, 1.484, 18.933], [6.237, 8.709, 22.76], [5.126, 3.457, 23.053], [0.745, 3.464, 19.179], [10.08, 5.182, 19.102], [6.239, 1.706, 22.767], [10.105, 7.097, 20.812], [10.38, 6.958, 23.042], [3.323, 8.686, 20.499], [9.012, 6.961, 24.511], [6.569, 10.456, 24.578], [7.714, 8.709, 24.145], [8.965, 5.21, 22.558], [6.067, 7.071, 19.421], [1.314, 3.458, 24.58], [9.01, 10.461, 24.522], [3.711, 1.705, 22.573], [2.197, 5.12, 18.728], [0.918, 10.429, 18.92], [2.3, 10.494, 20.583], [7.716, 1.707, 24.149], [10.376, 10.461, 23.046], [3.759, 3.454, 24.529], [9.081, 2.127, 16.887], [8.539, 1.741, 20.486], [6.239, 5.209, 22.759], [6.57, 3.462, 24.574], [1.317, 6.955, 24.574], [4.827, 6.898, 20.994], [9.009, 3.46, 24.514], [0.905, 6.815, 19.175], [3.711, 5.204, 22.573], [5.965, 3.25, 18.857], [0.993, 1.709, 22.764], [6.571, 6.96, 24.573], [10.114, 10.452, 20.712], [2.187, 10.194, 16.966], [9.017, 9.084, 16.811], [2.62, 7.339, 14.329], [1.821, 8.631, 19.049], [1.016, 7.952, 13.997], [5.963, 10.355, 19.157], [3.879, 5.18, 16.776], [8.051, 0.118, 16.517], [8.155, 7.396, 16.55], [1.593, 9.863, 14.007], [5.942, 5.648, 16.057], [1.186, 0.398, 15.501], [8.318, 9.341, 11.814], [0.442, 5.208, 15.962], [4.699, 8.568, 19.046], [0.153, 3.462, 17.109], [7.626, 5.483, 16.704], [7.509, 3.483, 17.364], [9.98, 1.78, 14.912], [2.235, 3.484, 20.683], [1.982, 1.766, 18.774], [0.636, 6.611, 17.146], [5.422, 10.453, 17.411], [10.297, 8.923, 15.463], [3.748, 1.298, 17.041], [2.395, 1.736, 15.356]]}, "structure_after_r2SCAN": {"cell_angstrom": [10.5, 10.5, 30.0], "elements": "O O Si O Si O Si O O O O Si O Si O O Si O O O O O O Si O O O O Si O O O Si Si Si O O Si O O Si O Si O O Si Si O O Si O Si Si O Si Si O O O O O O O O O O O Si O O Si Si O O Hf Hf O O O Hf Hf O O O O Hf Hf O Hf O Hf Hf O O O O O O O Hf Hf O O O O O O O O O Hf Hf O O O Hf Hf O O Hf O Hf O O O O Hf O Hf Hf O Hf Hf O O O O O Hf O Hf O O O O Ta O O Ta Ta Dy O O O O Ta O Ta O O Ta O O O O O O O Dy O", "tags": "00001100111011010101000000110000100001011011001110101111010001100100101011122122111212212221211121221111211112211212122221222111222112221212122111111111111111111111111111", "positions_angstrom": [[2.664, 7.051, 7.637], [5.564, 3.476, 8.108], [6.219, 0.589, 7.138], [2.446, 10.055, 9.048], [4.329, 4.075, 11.974], [6.495, 10.093, 10.191], [6.163, 3.412, 6.608], [1.375, 8.033, 5.604], [6.772, 8.888, 18.367], [6.788, 6.541, 10.238], [0.463, 7.733, 12.203], [8.824, 4.387, 7.426], [4.947, 5.606, 12.026], [6.486, 2.021, 12.319], [7.292, 1.156, 8.25], [0.75, 5.366, 11.129], [5.41, 6.345, 6.114], [4.2, 7.078, 10.001], [6.736, 7.254, 5.805], [0.206, 9.756, 10.425], [0.376, 8.959, 7.855], [8.032, 5.595, 8.105], [9.531, 3.603, 8.666], [0.558, 3.048, 8.688], [3.46, 4.846, 8.686], [6.916, 9.828, 6.404], [5.291, 3.024, 12.84], [6.616, 2.143, 10.703], [0.179, 8.973, 6.257], [4.008, 6.889, 5.42], [3.392, 2.081, 8.708], [5.607, 4.732, 5.79], [1.184, 3.887, 11.598], [7.649, 8.38, 6.596], [3.836, 6.4, 8.564], [9.908, 4.815, 6.285], [5.872, 1.86, 6.141], [9.498, 10.338, 11.285], [5.21, 6.528, 7.713], [1.389, 7.609, 9.828], [9.508, 2.144, 13.172], [7.77, 8.082, 8.206], [5.427, 6.862, 11.066], [9.366, 6.912, 10.077], [9.162, 8.438, 5.958], [3.307, 0.58, 8.086], [8.002, 6.799, 9.19], [10.014, 0.719, 12.55], [0.071, 3.273, 12.649], [0.934, 4.253, 6.18], [2.703, 3.969, 12.256], [4.21, 3.451, 8.972], [7.284, 0.973, 9.82], [6.267, 0.405, 12.646], [1.139, 9.115, 9.265], [6.674, 9.582, 11.724], [0.987, 2.714, 5.558], [4.527, 3.502, 10.513], [1.383, 4.032, 7.709], [1.86, 5.415, 5.546], [4.829, 0.07, 7.834], [1.126, 3.0, 10.213], [8.817, 0.903, 10.287], [2.594, 0.757, 6.631], [7.766, 3.491, 6.626], [7.94, 2.48, 12.91], [0.278, 0.039, 5.75], [2.464, 6.873, 6.017], [5.783, 8.231, 11.928], [0.528, 1.597, 7.94], [0.324, 6.887, 10.829], [1.073, 1.298, 6.41], [6.926, 5.72, 18.166], [4.302, 1.718, 18.673], [8.126, 5.308, 20.014], [1.939, 8.775, 23.705], [0.468, 8.778, 22.311], [-0.124, 5.997, 13.987], [8.439, 8.786, 22.104], [1.941, 1.773, 23.704], [8.206, 8.863, 20.003], [7.006, 10.524, 20.262], [4.166, 3.468, 16.807], [0.793, 10.527, 24.125], [9.521, 3.48, 20.491], [1.94, 5.271, 23.702], [9.856, 3.525, 22.589], [8.438, 4.853, 15.11], [7.193, 5.277, 23.689], [3.238, 7.024, 24.074], [4.603, 7.026, 22.599], [2.863, 1.856, 20.067], [3.237, 10.524, 24.08], [7.016, 3.595, 19.876], [9.356, 8.713, 18.221], [1.823, 6.91, 20.231], [8.44, 1.776, 22.107], [9.358, 1.862, 18.553], [0.472, 5.274, 22.306], [4.601, 10.526, 22.601], [2.988, 5.232, 19.976], [4.355, 5.529, 18.408], [9.841, 0.301, 16.766], [4.355, 10.435, 20.389], [3.185, 8.78, 22.118], [1.616, 4.337, 15.448], [7.036, 7.089, 20.312], [4.321, 3.585, 20.356], [6.788, 1.52, 18.28], [5.715, 8.777, 22.305], [4.604, 3.525, 22.598], [0.246, 3.534, 18.788], [9.571, 5.257, 18.697], [5.717, 1.774, 22.312], [9.588, 7.15, 20.401], [9.858, 7.026, 22.587], [2.851, 8.756, 20.039], [8.49, 7.029, 24.057], [6.047, 10.524, 24.123], [7.192, 8.777, 23.69], [8.443, 5.278, 22.104], [5.58, 7.144, 18.933], [0.793, 3.526, 24.125], [8.488, 10.528, 24.067], [3.189, 1.772, 22.118], [1.658, 5.189, 18.32], [0.469, 10.507, 18.52], [1.841, 10.587, 20.131], [7.195, 1.775, 23.694], [9.855, 10.528, 22.592], [3.237, 3.521, 24.074], [8.444, 1.938, 16.671], [8.035, 1.785, 20.048], [5.717, 5.277, 22.304], [6.048, 3.529, 24.12], [0.795, 7.023, 24.12], [4.332, 7.0, 20.518], [8.488, 3.527, 24.06], [0.373, 6.908, 18.742], [3.189, 5.272, 22.118], [5.489, 3.384, 18.327], [0.471, 1.777, 22.309], [6.049, 7.028, 24.118], [9.615, 10.448, 20.317], [1.709, 10.34, 16.691], [8.499, 9.033, 16.45], [2.301, 7.074, 14.831], [1.368, 8.686, 18.6], [0.778, 7.714, 14.094], [5.46, 10.433, 18.634], [3.266, 5.431, 16.273], [7.544, 0.055, 16.028], [7.601, 7.409, 16.144], [1.394, 9.586, 13.936], [5.399, 5.647, 15.521], [0.707, 0.31, 15.145], [8.308, 9.339, 11.851], [-0.08, 5.038, 15.623], [4.254, 8.674, 18.576], [-0.566, 3.462, 16.795], [7.073, 5.477, 16.189], [7.0, 3.529, 16.837], [9.598, 1.781, 14.764], [1.74, 3.555, 20.275], [1.552, 1.886, 18.331], [0.124, 6.563, 16.67], [4.858, 10.586, 16.92], [9.848, 8.78, 15.128], [3.227, 1.509, 16.556], [1.901, 1.625, 14.817]]}, "notes_on_the_results": {"known_limit": "Where our DFT code holds a lanthanide's 4f shell in the core, it uses pslibrary's PAW files with an added f projector. That projector was set by agreement with VASP, so a repeat in VASP isn't wholly independent. "}, "run_times": ["melt and quench of 2 cells with the learned potential PET-MAD, 64 runs (170 atoms): 2,599 to 6,915 s each on 4 vCPUs (AMD EPYC, Intel Xeon).", "r²SCAN relaxation in our DFT code, 128 runs (170 atoms): 125 to 1,267 s each on 16 vCPUs (AMD EPYC, Intel Xeon).", "HSE06 single point in our DFT code, 4 runs (170 atoms): 543 to 1,200 s each on 16 vCPUs (AMD EPYC, Intel Xeon)."]}